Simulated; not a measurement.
{"formula": "Hf2W3Si4", "space_group": "P2_1/c", "property": "optical response and colour of a metal", "method": {"name": "r²SCAN", "program": "dft", "known_error": "In our tests on 21 metals, its reflectance near 633 nm missed the measured one by 4 percentage points in the median, but by 19 to 28 in copper, TiN and AuAl₂, and in an earlier test by 38 in VN."}, "notes": ["The spectrum is that of independent particles, without local fields or spin–orbit coupling. The free electrons' damping isn't calculated, but taken as 0.1 eV. The transitions between bands are smeared by 0.1 eV, and their lifetimes, which would smooth peaks and dips, are left out.", "A reflectance is a flat surface's at normal incidence, and the colour is that of its mirror reflection in daylight. They and ε are means over polarisations. The film is free-standing and has that mean ε, and the sunlight is AM1.5G. The sphere is far smaller than the wavelength, and a value for a range is a mean over photon energy.", "The lowest plasmon is taken as the first energy at which ε₁ rises through zero with an ε₂ under 2, or under 5 if that zero is sharp. The strongest peak of energy loss can lie far higher. Over 8 eV ε₁ often grazes zero, so the plasmon can be many eV wide, and another zero could have counted. Its energy hasn't been tested against measurement."], "caution": "The crystal's structure or ground state is in some doubt; see the notes after the results.", "structure": {"cell": {"a": 6.663, "b": 6.71, "c": 6.554, "beta": 109.17}, "sites": [["Hf", "4e", 0.3094, 0.1681, 0.439], ["W", "2a", 0, 0, 0], ["W", "4e", 0.2572, 0.6622, 0.25], ["Si", "4e", 0.0006, 0.1317, 0.6307], ["Si", "4e", 0.4162, 0.5417, 0.6398]], "relaxed_in": "r²SCAN", "starting_structure": "a calculated one from the Alexandria database"}, "values": {"unscreened_plasma_energy_of_free_electrons_eV": 3.31, "least_unscreened_plasma_energy_over_polarisations_eV": 3.05, "polarisation_of_plasmon_and_onset": "in the direction in which the crystal conducts best", "lowest_plasmon_eV": 21.14, "interband_onset_eV": null, "reflectance_percent": {"450 nm": 45, "550 nm": 51, "633 nm": 55, "650 nm": 55}, "permittivity_at_633_nm": {"ε1": -1.4, "ε2": 20}, "interband_ε2": {"0.5 eV": 96, "0.75 eV": 59, "1 eV": 42, "1.25 eV": 33, "1.5 eV": 27, "2 eV": 20, "3 eV": 13, "5 eV": 12}, "plasmonic_quality_−ε1/ε2_at_633_nm": 0.07, "colour_CIELAB": {"L*": 77, "a*": 2, "b*": 7, "C*": 7}, "sunlight_absorbed_by_an_opaque_piece_percent": 42, "daylight_through_a_10_nm_film_percent": 26, "width_of_hyperbolic_range_eV": 0.0, "absorption_of_a_small_sphere_in_water_um2_per_um3": {"400 to 700 nm": 15, "700 to 1350 nm": 4.9}, "mean_interband_ε2_from_800_to_2500_nm": 47}, "ground_state": {"method": "r²SCAN", "program": "dft", "energy_above_hull_meV_per_atom": 37, "magnetic_order": "none"}, "notes_on_the_results": {"notes": ["The free electrons' plasma energy is 3.31 eV (3.6 at 10° from c, 3.3 along b and 3.0 nearly perpendicular to the bc plane). The plasmon is given for light polarised in the direction in which the crystal conducts best. That polarisation's ε₁ first rises through zero at 2.05 eV, but with an ε₂ of 16 that is too damped to count as a plasmon. The lowest zero that is sharp, or has little loss, is the plasmon at 21.14 eV.", "For light polarised in the direction in which the crystal conducts best, the ε₂ of the transitions between bands is already over 1 at 0.3 eV, the lowest energy that is looked at, so no onset is given. A clear window, in which it stays under 1 just above the plasmon, is looked for only where the plasmon lies under 5 eV.", "At 633 nm, by axis, ε is −3.4 + 22i along b, −1.2 + 18i at 24° from a and 0.35 + 21i at 43° from c. Depending on the polarisation, the reflectance runs from 51 to 58%, a contrast of 7 points.", "The absorption of a small sphere of it in water has no strong, clear peak between 0.5 and 5 eV, but rises to 38 μm² per μm³ by 5 eV. The sphere's plasmon needs ε₁ near −3.5 and a small ε₂.", "From 1.89 eV to 2.56 eV, ε₁ is negative for one polarisation and positive for another, and that is the widest of several such stretches. But to count as hyperbolic it has to be larger in size than ε₂ in both, and no such range is 0.05 eV wide. Within that stretch it comes nearest at 2.31 eV, where ε is −2.2 + 14i along b and 2.2 + 14i at 20° from c.", "The remaining notes are on the crystal's structure and ground state.", "Another structure of this formula, one built by analogy with a form of Hf₂Mo₃Si₄, in space group Pnma, lies 20 meV per atom below the crystal."]}, "run_times": {"this_property": ["r²SCAN single point with independent-particle optics (18 atoms, 240 k-points, 120-point k-mesh for the optics, 246 bands, k·p interpolation between the k-points): 2.5 min on 16 vCPUs (Intel Xeon)."]}}